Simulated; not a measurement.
{"formula": "PbHgTc2O8", "space_group": "R-3m", "property": "spin–orbit splittings at the band edges", "method": {"name": "r²SCAN with spin–orbit coupling", "program": "dft", "known_error": "In our tests on 11 semiconductors with no atom heavier than tellurium, r²SCAN's split-off energies were typically 5% under the measured ones (in Carrier and Wei, arXiv:cond-mat/0403409), while its gaps are usually too narrow, and its spin splittings have had only one test against measurement (Sakano et al., arXiv:1205.3005)."}, "notes": ["The bands, and so the gap, were made self-consistent with spin–orbit coupling, with no atom moved.", "The crystal has an inversion, which with time reversal keeps every level twofold, so no band's spins are split.", "The remaining notes are on the crystal's structure and ground state.", "With spin–orbit coupling a gap in r²SCAN is usually too narrow, so it needn't be nearer the real one than the gap without."], "caution": "The crystal's structure or ground state is in some doubt; see the notes after the results.", "structure": {"cell": {"a": 6.134, "c": 21.549}, "sites": [["Pb", "3a", 0, 0, 0], ["Hg", "3b", 0, 0, 0.5], ["Tc", "6c", 0, 0, 0.2781], ["O", "6c", 0, 0, 0.357], ["O", "18h", 0.1549, 0.8451, 0.7458]], "relaxed_in": "r²SCAN", "starting_structure": "a calculated one from the Alexandria database"}, "values": {"r²SCAN_gap_without_the_coupling_eV": 0.99, "r²SCAN_gap_with_the_coupling_eV": 0.79, "valence_top_at": "Γ", "conduction_bottom_at": "Γ", "valence_spin_splitting_meV": 0, "valence_spin_splitting_coefficient_α_eV_Å": 0, "conduction_spin_splitting_meV": 0, "conduction_spin_splitting_coefficient_α_eV_Å": 0}, "ground_state": {"method": "r²SCAN", "program": "dft", "energy_above_hull_meV_per_atom": 83, "magnetic_order": "none"}, "notes_on_the_results": {"notes": ["Without the coupling, neither edge is a threefold level that lies clear of the other bands, so no split-off energy is given.", "The remaining notes are on the crystal's structure and ground state.", "The crystal's relaxation began in space group C2/m with 12 atoms in the primitive cell, and ended within 0.03 Å of the higher symmetry of space group R-3m.", "Started from a learned potential's guess instead, DFT relaxes the crystal into another form, with space group C2/m and 22.47 Å³ per atom, which is 28 meV per atom lower, and which the energy above the hull doesn't count.", "At its size, the gap in r²SCAN is typically 20 to 40% too narrow, by our tests, and can be under half the real one."]}, "run_times": {"this_property": ["r²SCAN+SOC single point with band energies (12 atoms, 75 k-points, with a search for the band edges over many further k-points): 17 s on 16 vCPUs (Intel Xeon)."]}}